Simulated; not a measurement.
{"material": "amorphous SiO₂/largely crystalline HfO₂ with an oxide layer of 50% Lu and 50% Pm", "family": "dipole layers between amorphous silica and largely crystalline hafnia", "design": {"dopant": "Lu", "codopant": "Pm", "share": 50}, "added_cations_1e14_per_cm2": {"Lu": 3.63, "Pm": 3.63}, "method": "Learned potentials made this structure. NEP89 quenched the two films, and PET-MAD relaxed them, and then, with every mass set to 25 u, melted the middle of the stack at 5000 K, held it at 3200 K for 4.5 ps, cooled it to 1400 K in 9 ps and then to 100 K, and relaxed it. r²SCAN in our DFT code at 500 eV (PAW, Γ point, dipole correction) then relaxed it for up to 12 steps, towards 0.12 eV/Å. Atoms tagged 0 stayed where the potentials put them, and those tagged 2 moved as one body. The undoped stacks' and crystalline oxides' values were calculated beforehand in our DFT code, with the same PAW files. A threshold shift is the vacuum step of a blank, which is the same stack with a layer of HfO₂, less this stack's. The learned potential is poor for open 4f shells, so it melted La in place of Pm, and only the DFT relaxation tells the two apart. There Pm is trivalent, with its 4f electrons held in the core, so their levels are left out of the gap.", "check_against_measurements": "This method missed its check: for six elements, differences between mean shifts were 0.32 V off, where 0.25 was allowed and predicting no change gives 0.44. That supports a large change's direction, and not its size. The other quantities are unchecked. No measured shift was compared for Lu. No measured shift was compared for Pm.", "limits": "There is no silicon channel, gate metal or fixed charge, and the layer was put at the interface by hand. The potentials have no explicit long-range electrostatics. PET-MAD's energies favour large dipoles more than r²SCAN's do, so it probably exaggerates differences between layers. The slab's free faces can set its gap. The melt's height is fixed by an assumed volume for each oxide, which the added thickness mostly repeats.", "note": "This is one small glass. Its step scatters from glass to glass by 0.6 to 1.2 V, depending on the layer, so only the mean of many is a prediction. A state's shares are as our DFT code divides it among the atoms, and another division would give other shares.", "caution": "Some of these results are doubtful; see the notes after them.", "zero_of_the_shifts": "The blank only adds HfO₂ to HfO₂, which should shift nothing, yet its vacuum step lies 0.26 ± 0.05 V from that of the stack with no layer, for an unknown cause. So the zero of these shifts is unsure by about that much, and those from the blank were mostly more negative than the measured ones.", "threshold_shift_of_all_cells_V": {"mean": -0.48, "standard_error": 0.073, "cells": 127, "mean_from_the_stack_with_no_layer": -0.215}, "r2SCAN": {"vacuum_step_hafnia_less_silica_eV": -1.009, "slab_gap_eV": 3.952, "highest_filled_state_shares": {"O": 0.91, "Si": 0.02, "Hf": 0.0, "Pm": 0.01, "Lu": 0.06}, "lowest_empty_state_shares": {"O": 0.46, "Si": 0.02, "Hf": 0.12, "Pm": 0.38, "Lu": 0.02}, "threshold_shift_V": -0.33, "largest_force_left_eV_per_angstrom": 0.08, "dopants": {"Lu": {"effective_coordination_number": 5.25, "oxygen_bond_angstrom": 2.187, "share_of_its_oxygens_on_Si": 0.4, "share_of_its_oxygens_on_Hf": 0.65}, "Pm": {"effective_coordination_number": 4.69, "oxygen_bond_angstrom": 2.334, "share_of_its_oxygens_on_Si": 0.56, "share_of_its_oxygens_on_Hf": 0.5}}, "Si_O_Si_bridges": 40, "oxygens_on_one_Si": 16, "O_O_bonds": 0}, "structure_from_the_learned_potentials": {"cell_angstrom": [10.5, 10.5, 30.0], "elements": "O Si O O O O Si O O O Si O O O Si O O Si O Si O Si O O O Si O Si Si O Si Si O O O O Si O O O O O Si O O O O O Si Si Si Si O O O O O O O O Si O O Si Si Si O O Si O Si O Hf O O O Hf Hf Hf O O O Hf Hf O O O Hf Hf O O Hf O O O O Hf O O Hf Hf Hf O O O O O O Hf O Hf O O O O O Hf O Hf Hf O Hf O Hf O O O O O O Hf O Hf O O O O O Hf Hf O O O O Pm O O O O Pm Lu Lu Pm O Lu O O Pm O O O O Lu O", "tags": "10101111011001011011101010001011110111000010000100101010010000010110110022222221112212211212111112211222112221112121212121212121221122121211121111111111111111111111", "positions_angstrom": [[4.326, 3.227, 11.418], [9.276, 6.598, 9.13], [1.101, 9.993, 10.115], [2.996, 5.014, 5.412], [6.922, 2.95, 10.872], [4.764, 0.11, 13.524], [9.578, 5.818, 12.082], [9.402, 2.454, 13.535], [1.563, 6.036, 7.143], [9.045, 6.75, 10.77], [9.57, 1.558, 12.237], [9.256, 2.443, 7.697], [2.486, 1.594, 9.137], [8.265, 7.914, 15.603], [8.118, 1.306, 7.586], [8.262, 0.752, 11.537], [3.312, 5.561, 12.154], [5.619, 5.34, 8.684], [3.191, 0.395, 11.506], [2.521, 0.212, 10.038], [0.413, 7.717, 15.214], [3.418, 9.474, 7.666], [3.091, 8.605, 14.202], [8.483, 7.932, 8.611], [2.477, 0.676, 14.949], [4.455, 5.193, 6.115], [5.246, 6.572, 5.753], [1.819, 4.564, 6.48], [9.514, 8.613, 14.829], [4.248, 5.209, 7.773], [3.632, 10.084, 14.553], [0.5, 3.444, 10.601], [0.406, 6.248, 12.953], [9.977, 4.556, 11.184], [0.328, 7.123, 9.076], [4.774, 8.693, 11.712], [0.818, 6.233, 14.567], [1.812, 3.466, 11.484], [0.644, 3.569, 8.984], [4.739, 2.2, 7.83], [10.146, 8.079, 6.702], [4.772, 8.794, 7.091], [4.649, 10.265, 11.895], [6.522, 4.073, 8.164], [7.016, 1.912, 6.552], [3.622, 9.763, 9.269], [6.17, 6.789, 8.211], [5.777, 0.545, 11.039], [5.922, 2.996, 7.073], [5.887, 7.631, 6.838], [7.053, 1.374, 10.592], [8.675, 8.676, 7.186], [1.683, 9.695, 20.271], [8.685, 10.321, 7.234], [10.179, 2.087, 10.828], [0.257, 4.085, 6.377], [2.465, 3.141, 7.001], [6.122, 4.41, 12.812], [2.119, 8.528, 7.52], [7.323, 1.287, 9.001], [10.026, 3.853, 7.83], [3.101, 0.407, 6.934], [5.366, 3.873, 5.813], [5.746, 3.954, 11.329], [0.922, 7.451, 7.582], [6.924, 5.408, 13.806], [8.312, 5.769, 13.039], [9.201, 5.213, 8.231], [3.131, 3.974, 12.287], [5.638, 5.232, 10.288], [3.167, 1.871, 7.681], [7.318, 8.254, 6.348], [9.622, 2.496, 23.058], [8.268, 9.5, 24.518], [3.017, 5.996, 24.528], [8.267, 5.995, 24.52], [9.635, 5.995, 23.051], [6.966, 4.243, 24.157], [9.635, 9.497, 23.049], [6.611, 4.757, 19.818], [9.576, 0.883, 18.784], [3.994, 7.807, 18.76], [1.72, 7.745, 24.158], [6.972, 7.746, 24.149], [9.122, 2.514, 20.902], [8.209, 0.76, 22.568], [5.818, 2.498, 24.586], [0.548, 2.229, 18.058], [8.347, 0.704, 20.48], [2.959, 4.238, 22.577], [10.478, 5.089, 15.298], [1.713, 0.748, 24.165], [4.172, 9.83, 16.114], [9.49, 9.473, 20.871], [2.202, 2.766, 16.895], [9.316, 6.234, 20.709], [2.877, 4.126, 20.361], [0.565, 2.496, 24.588], [5.488, 4.243, 22.773], [5.372, 9.296, 19.269], [8.945, 4.269, 16.262], [4.383, 5.996, 23.056], [0.239, 4.243, 22.775], [5.827, 6.001, 24.578], [4.132, 0.42, 18.742], [7.028, 1.704, 19.357], [2.971, 7.748, 22.574], [5.487, 0.75, 22.773], [4.371, 2.497, 23.065], [0.069, 0.376, 12.738], [2.984, 0.756, 20.465], [4.954, 2.117, 16.434], [5.828, 9.494, 24.579], [5.732, 6.327, 17.134], [5.498, 7.748, 22.762], [6.513, 7.448, 19.419], [6.966, 0.749, 24.157], [9.921, 2.427, 16.339], [4.382, 9.498, 23.057], [7.404, 7.48, 17.283], [3.009, 2.499, 24.546], [8.111, 7.938, 20.525], [8.21, 4.237, 22.569], [8.014, 3.517, 19.451], [0.576, 5.999, 24.582], [10.043, 4.013, 18.601], [3.016, 9.499, 24.53], [4.048, 2.494, 20.966], [0.239, 0.75, 22.774], [2.958, 0.76, 22.579], [3.306, 1.062, 16.945], [1.458, 0.325, 17.631], [1.714, 4.243, 24.164], [8.259, 2.498, 24.537], [1.154, 7.567, 18.395], [0.25, 7.747, 22.765], [4.075, 5.928, 20.854], [8.222, 7.748, 22.564], [5.182, 5.855, 19.05], [10.301, 6.088, 18.986], [6.65, 9.431, 17.657], [0.575, 9.493, 24.581], [9.728, 10.084, 15.479], [9.041, 8.009, 18.702], [3.969, 4.149, 15.786], [7.631, 3.285, 17.493], [6.923, 9.674, 20.543], [5.846, 6.554, 14.118], [8.727, 5.859, 17.533], [7.043, 1.2, 16.957], [2.564, 7.651, 20.398], [0.322, 1.211, 14.74], [9.861, 9.215, 11.208], [3.754, 4.526, 18.574], [4.201, 7.2, 12.982], [2.387, 6.096, 15.063], [3.167, 3.508, 13.839], [2.724, 7.892, 16.576], [4.191, 9.532, 20.949], [1.78, 2.374, 19.755], [1.467, 5.609, 20.123], [7.35, 4.565, 15.122], [0.176, 9.525, 18.832], [9.328, 8.507, 13.245]]}, "structure_after_r2SCAN": {"cell_angstrom": [10.5, 10.5, 30.0], "elements": "O Si O O O O Si O O O Si O O O Si O O Si O Si O Si O O O Si O Si Si O Si Si O O O O Si O O O O O Si O O O O O Si Si Si Si O O O O O O O O Si O O Si Si Si O O Si O Si O Hf O O O Hf Hf Hf O O O Hf Hf O O O Hf Hf O O Hf O O O O Hf O O Hf Hf Hf O O O O O O Hf O Hf O O O O O Hf O Hf Hf O Hf O Hf O O O O O O Hf O Hf O O O O O Hf Hf O O O O Pm O O O O Pm Lu Lu Pm O Lu O O Pm O O O O Lu O", "tags": "10101111011001011011101010001011110111000010000100101010010000010110110022222221112212211212111112211222112221112121212121212121221122121211121111111111111111111111", "positions_angstrom": [[4.133, 3.194, 11.346], [9.276, 6.598, 9.13], [1.016, 9.973, 10.01], [2.996, 5.014, 5.412], [6.745, 2.858, 10.903], [4.599, -0.029, 13.478], [9.449, 5.795, 12.039], [9.219, 2.43, 13.375], [1.563, 6.036, 7.143], [9.026, 6.806, 10.757], [9.411, 1.512, 12.105], [9.256, 2.443, 7.697], [2.486, 1.594, 9.137], [8.015, 7.892, 15.438], [8.118, 1.306, 7.586], [8.138, 0.628, 11.457], [3.061, 5.508, 12.015], [5.619, 5.34, 8.684], [3.064, 0.34, 11.485], [2.443, 0.183, 9.993], [0.172, 7.612, 15.189], [3.418, 9.474, 7.666], [2.793, 8.528, 14.047], [8.483, 7.932, 8.611], [2.237, 0.643, 14.718], [4.455, 5.193, 6.115], [5.246, 6.572, 5.753], [1.819, 4.564, 6.48], [9.322, 8.536, 14.71], [4.248, 5.209, 7.773], [3.362, 9.992, 14.408], [0.363, 3.411, 10.578], [0.255, 6.101, 12.978], [9.85, 4.567, 11.086], [0.328, 7.123, 9.076], [4.61, 8.604, 11.62], [0.6, 6.125, 14.581], [1.596, 3.312, 11.564], [0.644, 3.569, 8.984], [4.739, 2.2, 7.83], [10.146, 8.079, 6.702], [4.772, 8.794, 7.091], [4.513, 10.172, 11.834], [6.522, 4.073, 8.164], [7.016, 1.912, 6.552], [3.622, 9.763, 9.269], [6.17, 6.789, 8.211], [5.648, 0.452, 10.981], [5.922, 2.996, 7.073], [5.887, 7.631, 6.838], [6.921, 1.299, 10.56], [8.675, 8.676, 7.186], [1.234, 9.693, 20.004], [8.685, 10.321, 7.234], [9.96, 2.087, 10.695], [0.257, 4.085, 6.377], [2.465, 3.141, 7.001], [5.882, 4.404, 12.766], [2.119, 8.528, 7.52], [7.323, 1.287, 9.001], [10.026, 3.853, 7.83], [3.101, 0.407, 6.934], [5.366, 3.873, 5.813], [5.568, 3.892, 11.294], [0.922, 7.451, 7.582], [6.72, 5.439, 13.677], [8.125, 5.71, 12.904], [9.201, 5.213, 8.231], [2.947, 3.925, 12.248], [5.558, 5.189, 10.274], [3.167, 1.871, 7.681], [7.318, 8.254, 6.348], [9.136, 2.479, 22.81], [7.782, 9.483, 24.271], [2.531, 5.979, 24.28], [7.781, 5.979, 24.272], [9.149, 5.978, 22.803], [6.48, 4.227, 23.91], [9.149, 9.48, 22.802], [6.159, 4.754, 19.621], [9.132, 0.865, 18.554], [3.552, 7.788, 18.508], [1.234, 7.729, 23.91], [6.486, 7.73, 23.902], [8.718, 2.492, 20.672], [7.723, 0.743, 22.32], [5.332, 2.481, 24.338], [0.127, 2.196, 17.856], [7.91, 0.69, 20.249], [2.473, 4.222, 22.329], [10.262, 5.009, 15.347], [1.227, 0.731, 23.918], [3.776, 9.752, 16.008], [9.04, 9.45, 20.627], [1.792, 2.74, 16.661], [8.856, 6.198, 20.455], [2.419, 4.108, 20.137], [0.079, 2.479, 24.34], [5.002, 4.227, 22.526], [4.937, 9.27, 19.014], [8.618, 4.215, 16.157], [3.897, 5.98, 22.808], [-0.247, 4.227, 22.527], [5.341, 5.984, 24.33], [3.742, 0.424, 18.524], [6.579, 1.734, 19.199], [2.486, 7.732, 22.326], [5.001, 0.733, 22.526], [3.885, 2.481, 22.817], [-0.075, 0.349, 12.605], [2.551, 0.731, 20.224], [4.572, 2.119, 16.313], [5.342, 9.478, 24.332], [5.255, 6.256, 16.895], [5.012, 7.731, 22.514], [6.075, 7.423, 19.156], [6.48, 0.732, 23.909], [9.515, 2.346, 16.159], [3.896, 9.481, 22.81], [6.972, 7.438, 17.015], [2.523, 2.482, 24.298], [7.672, 7.923, 20.267], [7.724, 4.22, 22.321], [7.6, 3.55, 19.281], [0.09, 5.983, 24.334], [9.646, 4.004, 18.356], [2.53, 9.482, 24.282], [3.593, 2.479, 20.727], [-0.247, 0.734, 22.527], [2.472, 0.743, 22.331], [2.913, 1.05, 16.723], [1.068, 0.323, 17.398], [1.228, 4.226, 23.916], [7.773, 2.481, 24.289], [0.752, 7.556, 18.17], [-0.236, 7.73, 22.517], [3.622, 5.916, 20.614], [7.736, 7.732, 22.316], [4.745, 5.838, 18.834], [9.876, 6.09, 18.75], [6.245, 9.412, 17.413], [0.089, 9.477, 24.333], [9.588, 9.989, 15.355], [8.602, 8.003, 18.451], [3.58, 4.169, 15.824], [7.261, 3.258, 17.342], [6.487, 9.656, 20.266], [5.725, 6.658, 13.949], [8.249, 5.823, 17.393], [6.535, 1.215, 16.917], [2.11, 7.637, 20.144], [0.081, 1.19, 14.632], [9.781, 9.212, 11.143], [3.311, 4.502, 18.343], [3.985, 7.124, 12.878], [2.166, 6.04, 15.095], [3.03, 3.536, 13.806], [2.352, 7.898, 16.432], [3.746, 9.5, 20.697], [1.344, 2.362, 19.544], [1.017, 5.591, 19.902], [7.095, 4.622, 15.01], [-0.265, 9.51, 18.547], [9.246, 8.406, 13.122]]}, "notes_on_the_results": {"known_limit": "Where our DFT code holds a lanthanide's 4f shell in the core, it uses pslibrary's PAW files with an added f projector. That projector was set by agreement with VASP, so a repeat in VASP isn't wholly independent. "}, "run_times": ["melt and quench of 2 cells with the learned potential PET-MAD, 64 runs (164 atoms): 2,799 to 5,466 s each on 4 vCPUs (AMD EPYC, Intel Xeon).", "r²SCAN relaxation in our DFT code, 128 runs (164 atoms): 192 to 1,588 s each on 16 vCPUs (AMD EPYC, Intel Xeon).", "HSE06 single point in our DFT code, 4 runs (164 atoms): 889 to 1,066 s each on 16 vCPUs (Intel Xeon)."]}